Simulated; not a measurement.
{"formula": "C16H15F6N2P", "space_group": "P-1", "property": "relaxed structure and formation energy", "method": {"name": "r²SCAN+rVV10", "program": "dft", "known_error": "On molecular and organic crystals with hydrogen in our tests, none with a Hubbard U, it put 14 formation energies 0.1 eV per atom below their measured enthalpies, and made volumes 5% too small, on average. Its competing phases and elements may have used any of our builds. Put on one zero, their energies agreed within 0.13 meV per atom in nine of ten, but about one magnetic run in fifty ended in another state."}, "notes": ["The hull is built from a list of measured and predicted phases of these elements, in the same method. Most of those were relaxed by a learned potential and then loosely by DFT, which in a few left the potential's cell as it was.", "The formation energy leaves out zero-point energy, which matters with so much hydrogen.", "The cohesive energy is relative to free atoms, and not to free molecules.", "An organic compound can lie far above the hull and still keep, since its bonds change only over high barriers.", "The groups are judged by their atoms' distances, and leave out bonds to metals.", "A label such as C1 counts that element's sites, in the structure's order.", "The formation energy is relative to graphite, H₂ molecules, black P (measured enthalpies usually start from red P or else from white P, which lies higher), N₂ molecules and F₂ molecules.", "Our list of phases has no other structure of this formula, so none was compared.", "In a crystal of molecules, the gap in r²SCAN+rVV10 was typically 35 to 45% narrower than by G₀W₀ in our tests."], "structure": {"cell": {"a": 8.977, "b": 9.894, "c": 9.956, "alpha": 111.04, "beta": 92.07, "gamma": 109.3}, "sites": [["C", "2i", 0.0386, 0.4536, 0.1784], ["C", "2i", 0.0434, 0.5982, 0.1865], ["C", "2i", 0.1588, 0.401, 0.1252], ["C", "2i", 0.1608, 0.8406, 0.1413], ["C", "2i", 0.1672, 0.691, 0.1417], ["C", "2i", 0.181, 0.4219, 0.482], ["C", "2i", 0.2083, 0.3478, 0.5699], ["C", "2i", 0.2839, 0.4942, 0.0813], ["C", "2i", 0.2891, 0.639, 0.0899], ["C", "2i", 0.2843, 0.5715, 0.5058], ["C", "2i", 0.3169, 0.0036, 0.3996], ["C", "2i", 0.3391, 0.4241, 0.6839], ["C", "2i", 0.379, 0.1, 0.2322], ["C", "2i", 0.4158, 0.6449, 0.6181], ["C", "2i", 0.4363, 0.1454, 0.4654], ["C", "2i", 0.4441, 0.5726, 0.7078], ["H", "2i", 0.0527, 0.3626, 0.7769], ["H", "2i", 0.061, 0.6188, 0.7892], ["H", "2i", 0.0445, 0.8478, 0.1607], ["H", "2i", 0.078, 0.3629, 0.3951], ["H", "2i", 0.1278, 0.2306, 0.5496], ["H", "2i", 0.1535, 0.2868, 0.1156], ["H", "2i", 0.1813, 0.8509, 0.0376], ["H", "2i", 0.2528, 0.9211, 0.444], ["H", "2i", 0.261, 0.6296, 0.4383], ["H", "2i", 0.3754, 0.4512, 0.0366], ["H", "2i", 0.3604, 0.3662, 0.7525], ["H", "2i", 0.3855, 0.7103, 0.0537], ["H", "2i", 0.3815, 0.1098, 0.1279], ["H", "2i", 0.4505, 0.3701, 0.2077], ["H", "2i", 0.4942, 0.2093, 0.5778], ["P", "2i", 0.2312, 0.0008, 0.7878], ["N", "2i", 0.2837, 0.9782, 0.2548], ["N", "2i", 0.4729, 0.2047, 0.3596], ["F", "2i", 0.0667, 0.938, 0.8449], ["F", "2i", 0.165, 0.851, 0.6342], ["F", "2i", 0.1566, 0.0963, 0.7214], ["F", "2i", 0.3075, 0.9066, 0.8559], ["F", "2i", 0.3007, 0.1517, 0.9423], ["F", "2i", 0.3968, 0.0644, 0.7316]], "relaxed_in": "r²SCAN+rVV10", "before_relaxation": {"source": "a measured one from the Crystallography Open Database", "space_group": "P-1", "cell": {"a": 9.221, "b": 10.046, "c": 10.108, "alpha": 110.73, "beta": 91.97, "gamma": 110.31}, "sites": [["C", "2i", 0.0439, 0.454, 0.1797], ["C", "2i", 0.0478, 0.5951, 0.1873], ["C", "2i", 0.16, 0.4035, 0.126], ["C", "2i", 0.1627, 0.8369, 0.1421], ["C", "2i", 0.1676, 0.6886, 0.1421], ["C", "2i", 0.1847, 0.4291, 0.4921], ["C", "2i", 0.2142, 0.3546, 0.575], ["C", "2i", 0.2811, 0.497, 0.0816], ["C", "2i", 0.2855, 0.6384, 0.0898], ["C", "2i", 0.2869, 0.5771, 0.515], ["C", "2i", 0.316, 0.0014, 0.3972], ["C", "2i", 0.345, 0.4287, 0.6831], ["C", "2i", 0.3794, 0.095, 0.232], ["C", "2i", 0.4187, 0.6486, 0.621], ["C", "2i", 0.4319, 0.1417, 0.4613], ["C", "2i", 0.4496, 0.5758, 0.7062], ["H", "2i", 0.0325, 0.3713, 0.776], ["H", "2i", 0.0385, 0.6087, 0.7887], ["H", "2i", 0.058, 0.8388, 0.1581], ["H", "2i", 0.0939, 0.3787, 0.419], ["H", "2i", 0.1447, 0.2525, 0.5578], ["H", "2i", 0.1569, 0.3059, 0.1195], ["H", "2i", 0.1772, 0.8405, 0.0467], ["H", "2i", 0.2652, 0.9338, 0.4423], ["H", "2i", 0.2663, 0.6286, 0.4584], ["H", "2i", 0.3614, 0.4632, 0.0453], ["H", "2i", 0.3633, 0.3784, 0.7419], ["H", "2i", 0.3691, 0.7017, 0.0598], ["H", "2i", 0.3822, 0.1051, 0.1421], ["H", "2i", 0.4593, 0.374, 0.2211], ["H", "2i", 0.4787, 0.1912, 0.5602], ["P", "2i", 0.232, 0.0057, 0.7923], ["N", "2i", 0.2847, 0.9742, 0.2538], ["N", "2i", 0.4704, 0.2005, 0.3571], ["F", "2i", 0.0759, 0.9475, 0.8531], ["F", "2i", 0.1588, 0.8619, 0.6424], ["F", "2i", 0.164, 0.1046, 0.7347], ["F", "2i", 0.3025, 0.9083, 0.8523], ["F", "2i", 0.3092, 0.1504, 0.9429], ["F", "2i", 0.3895, 0.0641, 0.7317]]}}, "values": {"formation_energy_eV_per_atom": -0.542, "energy_above_hull_meV_per_atom": 164, "cohesive_energy_eV_per_atom": 4.96, "band_gap_eV": 4.01, "gap_is_direct": false, "least_direct_gap_eV": 4.02, "density_g_per_cm3": 1.65, "volume_Å3_per_atom": 9.59, "magnetic_order": "none", "covalent_groups_of_non_metals_per_formula_unit": {"C16H15N2": 1, "PF6": 1}, "dimensions_of_bonding": 0, "is_polar": false, "nearest_neighbours_Å": {"C–H": 1.07, "C–N": 1.33, "C–C": 1.36, "P–F": 1.61}, "neighbours": {"C1, C2, C3, C6, C7, C8, C9, C10, C12 and C16": "1 H at 1.08 to 1.09 Å and 2 C at 1.39 to 1.40 Å (C–C–C 119 to 121°)", "C4": "2 H at 1.09 Å (108° apart), 1 N at 1.47 Å and 1 C at 1.50 Å (N–C–C 112°)", "C5": "3 C (1 at 1.39, 1 at 1.40 and 1 at 1.50 Å)", "C11 and C15": "1 H at 1.07 to 1.08 Å, 1 C at 1.36 Å and 1 N at 1.38 Å (C–C–N 107°)", "C13": "1 H at 1.08 Å and 2 N at 1.33 and 1.34 Å (N–C–N 108°)", "C14": "2 C at 1.39 Å and 1 N at 1.42 Å", "H1, H2, H3, H4, H5, H6, H7, H8, H9, H10, H11, H12, H13, H14 and H15": "1 C at 1.07 to 1.09 Å", "P": "6 F (1 at 1.61, 3 at 1.62 and 2 at 1.63 Å)", "N1 and N2": "3 C at 1.33 to 1.47 Å", "F1, F2, F3, F4, F5 and F6": "1 P at 1.61 to 1.63 Å"}, "lowest_mixture_of_other_formulas": [{"formula": "C", "share_of_atoms": 0.35}, {"formula": "CH4", "space_group": "I-43m", "share_of_atoms": 0.25, "formation_energy_eV_per_atom": -0.258, "structure_is_from": "the Materials Project"}, {"formula": "PNH3F5", "space_group": "P2_1/c", "share_of_atoms": 0.25, "formation_energy_eV_per_atom": -1.989, "structure_is_from": "the Materials Project"}, {"formula": "NH4F", "space_group": "P-43m", "share_of_atoms": 0.15, "formation_energy_eV_per_atom": -0.962, "structure_is_from": "our own calculations"}], "energy_above_that_mixture_meV_per_atom": 164}, "measured": ["Measured at 93 K: a = 9.221 Å, b = 10.046 Å, c = 10.108 Å, α = 110.73°, β = 91.97° and γ = 110.31° (Jiang, Acta Crystallographica E, 2009; COD 2222959). The relaxed volume is 5.1% smaller. In the measured cell, the relaxed fractional coordinates put every atom but H within 0.15 Å of its measured place, and every H within 0.25 Å. A measured place of H is often rough, above all where it was found with X-rays, which hardly see H and put it too near the atom that it is bonded to."], "notes_on_the_results": {"notes": ["DFT reaches this structure both by itself and after a learned potential has taken the relaxation's first steps. No distortion of lower symmetry was looked for, except any that an order of spins or orbitals brings, so the crystal may be unstable against one.", "Its volume ends 5% smaller than in the measured structure from which it began. The calculation leaves out thermal and zero-point expansion.", "The strongest bonds, judged by their lengths, form separate C₁₆H₁₅N₂ and PF₆ groups, and the shortest contact between those is H–F at 2.18 Å. Between atoms other than H it is C–F at 2.99 Å.", "The NH₄F in the mixture lies 11 meV per atom below a measured form, which is in space group P6_3mc (COD 2107259).", "No moments survive from a start with parallel spins.", "The band gap is indirect, from a point near k = (−0.12, 0.16, 0.12) to a point near k = (0.33, −0.08, 0.42). The least direct gap lies at a point near k = (0.3, −0.1, 0.36). Here k is in the reciprocal axes of the conventional cell."]}, "run_times": {"relaxation_and_ground_state": ["The learned potential PET-MAD, first guess at the structure, which DFT may not use (80 atoms): 59 s on 4 vCPUs (AMD EPYC).", "r²SCAN+rVV10 single point, 2 runs (80 atoms, 12 k-points, spin-polarised): 18 to 20 s each on 16 vCPUs (Intel Xeon).", "r²SCAN+rVV10 relaxation, 4 runs (80 atoms): from 17 s (18 k-points, 2 steps) to 54 s (12 k-points, 15 steps) on 16 vCPUs (Intel Xeon), summing to 2.7 min.", "r²SCAN+rVV10 single point with band energies, 3 runs (80 atoms, 18 k-points): from 24 s (bands at 15 k-points) to 43 s (bands at 68 k-points) on 16 vCPUs (Intel Xeon), summing to 1.7 min.", "Together these used 84 vCPU-minutes."]}}